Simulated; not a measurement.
{"formula": "KSnP", "space_group": "R3m", "property": "spin–orbit splittings at the band edges", "method": {"name": "r²SCAN with spin–orbit coupling", "program": "dft", "known_error": "In our tests on 11 semiconductors with no atom heavier than tellurium, r²SCAN's split-off energies were typically 5% under the measured ones (in Carrier and Wei, arXiv:cond-mat/0403409), while its gaps are usually too narrow, and its spin splittings have had only one test against measurement (Sakano et al., arXiv:1205.3005)."}, "notes": ["The bands, and so the gap, were made self-consistent with spin–orbit coupling, with no atom moved.", "Coordinates of k are in the reciprocal axes of the conventional cell.", "The remaining notes are on the crystal's structure and ground state.", "The gap in r²SCAN+rVV10 is typically 20 to 30% too narrow, by our tests."], "caution": "The crystal's structure or ground state is in some doubt; see the notes after the results.", "structure": {"cell": {"a": 3.978, "c": 19.126}, "sites": [["K", "3a", 0, 0, 0], ["Sn", "3a", 0, 0, 0.4835], ["P", "3a", 0, 0, 0.2165]], "relaxed_in": "r²SCAN+rVV10", "starting_structure": "a calculated one from the Alexandria database"}, "values": {"r²SCAN_gap_without_the_coupling_eV": 1.18, "r²SCAN_gap_with_the_coupling_eV": 1.14, "valence_top_at": "near k = (0.03, 0.03, 1.5)", "conduction_bottom_at": "near k = (0, 0.35, 0.36)", "valence_spin_splitting_meV": 10, "conduction_spin_splitting_meV": 46}, "ground_state": {"method": "r²SCAN+rVV10", "program": "dft", "energy_above_hull_meV_per_atom": 8, "magnetic_order": "none"}, "notes_on_the_results": {"notes": ["Without the coupling, neither edge is a threefold level that lies clear of the other bands, so no split-off energy is given.", "Spins at the valence edge: the band's two branches lie 9.5 meV apart. The edge lies 0.088 Å⁻¹ from the zone-boundary point k = (0, 0, 1.5), where time reversal makes them meet, and 8.7 meV higher than the band there. The mean of the two branches is higher at the edge too, and without the coupling the edge already lies 0.08 Å⁻¹ from that point. So it has been moved by something besides the splitting, and no linear coefficient describes it. Close to that point the band's branches part by 2αk, with α of 0.11 eV Å across [0 0 1] and next to nothing along it, which doesn't count as the edge's.", "Spins at the conduction edge: the band's two branches lie 46 meV apart. The edge is a valley away from the k-points at which time reversal makes them meet, so it has no linear coefficient. Of such points the band comes nearest to the edge at the zone-boundary point k = (0, 0, 1.5), 178 meV higher, near which its branches part by 2αk, with α of 0.29 eV Å across [0 0 1] and next to nothing along it.", "The remaining notes are on the crystal's structure and ground state.", "The crystal lies 8 meV per atom above another structure of this formula, one built by analogy with a form of KSnAs, in space group P6_3mc."]}, "run_times": {"this_property": ["r²SCAN single point, 2 runs (3 atoms): 6 s (108 k-points) and 12 s (500 k-points) on 4 vCPUs (Intel Xeon).", "r²SCAN single point with band energies, 3 runs (3 atoms, 108 k-points): from 5 s (bands at 22 k-points) to 8 s (bands at 90 k-points) on 4 vCPUs (Intel Xeon), summing to 18 s.", "r²SCAN+SOC single point with band energies (3 atoms, 108 k-points, with a search for the band edges over many further k-points): 46 s on 4 vCPUs (Intel Xeon).", "Together these used 5.5 vCPU-minutes."]}}